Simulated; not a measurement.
{"formula": "YAgZn", "space_group": "C2/m", "property": "plasma frequency and Fermi velocity", "method": {"name": "r²SCAN", "program": "The DFT code and BoltzTraP2 26.3.1", "known_error": "In our tests on 28 metals, its plasma frequencies missed the measured ones by 13% in the median and were mostly too high, most of all in the magnets Fe and FeSn, at 1.7 and 2.6 times the measured."}, "notes": ["BoltzTraP2 interpolated the bands from 1166 irreducible k-points. The sums over the Fermi surface are at 300 K, without spin–orbit coupling. The plasma frequency is Drude's, unscreened. All electrons are taken to have one mean free path λ, which isn't calculated. Correlations that make electrons heavier are left out."], "structure": {"cell": {"a": 10.13, "b": 4.597, "c": 7.087, "beta": 130.85}, "sites": [["Y", "4i", 0.0405, 0, 0.2907], ["Ag", "4i", 0.329, 0, 0.2767], ["Zn", "4i", 0.3383, 0, 0.8812]], "relaxed_in": "r²SCAN", "starting_structure": "a calculated one from the Alexandria database"}, "values": {"plasma_frequency_eV": 4.02, "rms_fermi_velocity_1e5_m_per_s": 4.46, "resistivity_times_mean_free_path_1e-16_ohm_m2": 15.0, "lowest_plasma_frequency_eV": 3.47, "highest_plasma_frequency_eV": 4.29, "resistivity_times_mean_free_path_along_best_axis_1e-16_ohm_m2": 12.4, "resistivity_times_mean_free_path_along_worst_axis_1e-16_ohm_m2": 19.9}, "ground_state": {"method": "r²SCAN", "program": "dft", "energy_above_hull_meV_per_atom": 32, "magnetic_order": "none"}, "notes_on_the_results": {"notes": ["The plasma frequency is 4.29 eV along b, 4.24 at 12° from c and 3.47 at 12° from the normal to the bc plane, with a root mean square of 4.02. On their own k-mesh, these sums have 0.65 states per eV and atom at the Fermi level.", "The resistivity times λ is 12.4 × 10⁻¹⁶ Ω m² at 8° from c, 14.5 along b and 19.9 at 8° from the normal to the bc plane, with a harmonic mean of 15.0."]}, "run_times": {"this_property": ["r²SCAN single point with band energies (6 atoms, 360 k-points, bands at 171 k-points): 33 s on 4 vCPUs (Intel Xeon).", "r²SCAN single point with band energies, 4 runs (6 atoms, 360 k-points): from 7 s (bands at 452 k-points) to 12 s (bands at 1,166 k-points) on 16 vCPUs (AMD EPYC), summing to 33 s.", "BoltzTraP2, band interpolation and Boltzmann transport, 3 runs (6 atoms, 5 bands): from 6 s (171 irreducible k-points) to 11 s (1,166 irreducible k-points) on 4 vCPUs (AMD EPYC), summing to 23 s.", "Together these used 13 vCPU-minutes."]}}